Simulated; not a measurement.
{"formula": "CaFeCoSi2", "space_group": "I-4m2", "property": "magnetic ground state among collinear orders", "method": {"name": "r²SCAN", "program": "dft", "known_error": "On metals of V to Ni other than oxides and halides in our tests, it told rightly whether a magnet has a net moment or is an antiferromagnet in 82 of 96, made strong magnets' net moments 14% too large on average, and gave moments to 13 of 22 that have no magnetic order. Its competing phases and elements may have used any of our builds. Put on one zero, their energies agreed within 0.13 meV per atom in nine of ten, but about one magnetic run in fifty ended in another state."}, "notes": ["The moments are spins alone, and a site's is that within a sphere whose radius is about 0.4 of its atom's shortest bond.", "r²SCAN puts the magnetic metals Cr, Fe and Co too low in energy beside many of their compounds, so one that has been made can seem unstable, most of all where that element is among its competing phases.", "Plain r²SCAN's moments in the antiferromagnetic metals that we tested were about right where the measured ones are large, but 1 to 2 μB too high where those are about 2 μB or less. Plain r²SCAN also gives moments, small or large, to many metals that have no magnetic order."], "caution": "Some of these results are doubtful; see the notes after them.", "structure": {"cell": {"a": 3.921, "c": 9.856}, "sites": [["Ca", "2a", 0, 0, 0], ["Fe", "2c", 0, 0.5, 0.25], ["Co", "2d", 0, 0.5, 0.75], ["Si", "4e", 0, 0, 0.3662]], "relaxed_in": "r²SCAN", "starting_structure": "a calculated one from the Alexandria database"}, "values": {"magnetic_order": "antiferromagnetic", "kind_of_order_is_decided_in_this_method": false, "net_moment_μB_per_formula_unit": 0.0, "site_moments_μB": {"Fe": [1.55, -1.55], "Co": [0.1, -0.1], "Si": [0.04, -0.04, 0.0]}, "list_of_orders": [{"order": "Co opposed to Fe (spins opposed in all of the Co–Fe pairs at 2.79 Å, none of the Fe–Fe pairs at 3.94 Å and all of the Co–Fe pairs at 4.88 Å) (0.7 μB on Co)", "energy_meV_per_magnetic_atom": 0}, {"order": "the ground state's order (spins opposed in half of the Fe–Fe pairs at 3.94 Å)", "energy_meV_per_magnetic_atom": 2.5}, {"order": "spins opposed in all of the Co–Fe pairs at 2.79 Å, none of the Fe–Fe pairs at 3.94 Å and half of the Co–Fe pairs at 4.88 Å (0.6 μB on Co)", "energy_meV_per_magnetic_atom": 16.6}]}, "ground_state": {"method": "r²SCAN", "program": "dft", "energy_above_hull_meV_per_atom": 54}, "notes_on_the_results": {"notes": ["By their coarse meshes of k-points, the list's energies can be several meV off.", "The magnetic order is undecided, since the lowest states are too close to rank with confidence. One of them has a net moment of 0.7 μB per formula unit, and the values are for another. Spins are opposed in half of the Fe–Fe pairs at 3.92 Å and in all at 5.55 Å. The spins form alternating (101) layers, 3.6 Å apart.", "This is the lowest state found from 16 collinear starts. The list's distances and energies, per Fe, are from rougher runs with fewer k-points, on the structure relaxed from parallel spins. With the two compared states relaxed and with the full k-points, this state lies 1.9 meV per Fe below the state that parallel spins led to. The order that is lowest in the list ends 1.9 meV per Fe above this one. Some spins of a parallel start turned over by themselves, so there is no relaxed parallel state to compare with. The list leaves out further states, from +35 up.", "In its magnetic order, a distortion strains the crystal by up to 0.3%, which is averaged out in the structure that is given."]}}